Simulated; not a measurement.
{"formula": "BaNiO2", "space_group": "Cmcm", "property": "a calculation that gave no result", "of": {"calculation": "a search for hops in a learned potential", "settings": {"ion": "O", "by": "interstitial"}}, "method": {"name": "a search for hops in a learned potential, for the crystal as relaxed in r²SCAN+U (U = 2.4 eV on Ni)", "program": "UPET 0.3.1, and the DFT code"}, "notes": ["The remaining notes are on the crystal's structure and ground state.", "In a compound of low-spin Fe, Co or Ni without moments, the gap in r²SCAN+U can be too wide as well as too narrow."], "structure": {"cell": {"a": 5.73, "b": 9.23, "c": 4.749}, "sites": [["Ba", "4c", 0, 0.3456, 0.25], ["Ni", "4a", 0, 0, 0], ["O", "8g", 0.2196, 0.0804, 0.25]], "relaxed_in": "r²SCAN+U (U = 2.4 eV on Ni)", "starting_structure": "a calculated one from the Materials Project"}, "ground_state": {"method": "r²SCAN+U", "program": "dft", "energy_above_hull_meV_per_atom": 22, "magnetic_order": "none"}, "notes_on_the_results": {"notes": ["No barrier is given for interstitial O in all three directions, since the search in the learned potential failed to reach the saddle of a hop that may decide the barrier, and a second search, in PET-OMat, gave no sound path either. So DFT had no sound path to calculate. The search ran in the learned potential PET-MAD, in a supercell of 48 atoms that repeats every 9.2 Å, with the crystal's lattice held. The interstitial and its saddles were then relaxed again in a cell of 288 atoms (17.2 Å), whose energies are given. The potential has no notion of charge. The interstitial is at (0.50, 0.32, 0.25), with 2 Ni at 2.02 Å and 4 Ba at 2.64 to 2.75 Å. Energies are counted from the interstitial's lowest form. The lowest hops are one in which 2 atoms move together, by 2.73 and 2.72 Å, with its saddle at 1.53 eV; one in which 2 atoms move together, by 2.85 and 2.84 Å, at 1.96 eV; one in which 2 atoms move together, by 2.84 and 2.73 Å, at 2.06 eV; one in which 2 atoms move together, by 4.66 and 2.85 Å, at 3.13 eV. Of 12 candidate hops, 5 were followed to a saddle, and 1 of those proved to be several hops in a row. As the potential relaxes them, without DFT, the hops that it followed to a saddle cross the crystal in all three directions at 1.96 eV, which is at best an upper limit. That figure doesn't count as a value. Halfway along, and roughly relaxed by the potential in the smaller cell, one hop whose saddle wasn't reached lies at 2.31 eV. The search broke down there, so that is no result. Its band had its highest image at 2.89 eV when given up, which is no result either. The search was then repeated with PET-OMat as the potential. As the potential relaxes them, without DFT, the hops that it followed to a saddle cross the crystal in all three directions at 1.46 eV, which fails a check and may be far off. That figure doesn't count as a value. Halfway along, and roughly relaxed by the potential in the smaller cell, 2 hops whose saddles weren't reached lie at 1.90 eV and 1.91 eV. The search broke down there, so that is no result. Their bands had their highest images at 18.70 eV and 15.60 eV when given up, which is no result either. Every barrier, place, length and energy here, but the perfect crystal's, comes from structures that the learned potential relaxed and DFT didn't. Fixed settings of the search for hops, unless a run says otherwise: BFGS relaxes the defect's forms to 0.015 eV/Å or for 150 steps, whichever comes first. Each hop is first relaxed halfway along, in up to 5 of the roomiest ways past the atoms in between. Only hops that may bear on a barrier, and a few more, get a band, by one of those ways. Another way gets one only if its middle lies below that band's top, so a lower way can be missed. A band starts with 5 to 9 images between its ends, and has springs of 1 eV/Å² and the improved tangent. FIRE moves it to 0.3 eV/Å or for 25 steps, and then, with its top image climbing and looser limits for the others, to 0.04 eV/Å or for 80 steps. A band that passes a resting place is split there. A top image that hasn't settled is then moved on its own, by BFGS. A hop is given up if its ends relax to other places, if over 0.12 eV/Å is left on its top image, or if an atom jumps over 2.2 Å between images. In a larger cell BFGS relaxes each form and saddle to 0.01 eV/Å or for 110 steps, with a saddle kept from moving along its band. Any band still running 120 minutes into the search is stopped, and so is any relaxation at 180 minutes. In the supercell the potential has 1.74 eV for the saddle that limits its own easiest path, and on the same structures, with no atom moved, a second potential, PET-OMat, has 2.33 eV."]}, "run_times": {"this_calculation": ["The learned potential PET-MAD, relaxations and nudged elastic bands for an interstitial's hops, then single points of the smaller cell in PET-OMat (49 atoms, at least 5 paths, minima and saddles relaxed again with 289 atoms): 22 min on 16 vCPUs (AMD EPYC).", "The learned potential PET-OMat, relaxations and nudged elastic bands for an interstitial's hops, then single points of the smaller cell in PET-MAD (49 atoms, at least 3 paths, minima and saddles relaxed again with 289 atoms): 20 min on 16 vCPUs (AMD EPYC).", "Together these used 11 vCPU-hours."]}}